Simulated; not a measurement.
{"formula": "K2NaAg3(CN)6", "space_group": "P-31m", "property": "effective masses", "method": {"name": "r²SCAN without spin–orbit coupling or phonons, as the bare bands' conductivity masses, averaged over each edge's carriers at 300 K", "program": "The DFT code and BoltzTraP2 26.3.1", "known_error": "In our tests against HSE06 with spin–orbit coupling, r²SCAN's mean masses were 8% off for the electrons of 12 semiconductors and 13% off for the holes of nine, which were mostly too light."}, "notes": ["A carrier's mass is the harmonic mean over directions.", "The distance to the next band is the least at one k-point, among the states within 0.1 eV of the edge.", "Spin–orbit coupling splits a degenerate valence top, and can make the holes' density-of-states mass lighter.", "The remaining notes are on the crystal's structure and ground state.", "The gap in r²SCAN is typically 20 to 30% too narrow, by our tests."], "values": {"electron_mass_mₑ": 0.66, "electron_masses_by_direction_mₑ": {"in the ab plane": 0.48, "along c": 2.8}, "electron_density_of_states_mass_mₑ": 0.8, "effective_density_of_conduction_states_at_300_K_per_cm3": 1.8e+19, "conduction_bottom_at": "Γ", "distance_to_the_next_conduction_band_eV": 1.14, "hole_mass_mₑ": 3.0, "hole_masses_by_direction_mₑ": {"in the ab plane": 2.1, "along c": 20}, "hole_density_of_states_mass_mₑ": 5.2, "effective_density_of_valence_states_at_300_K_per_cm3": 3e+20, "valence_top_at": "Γ", "distance_to_the_next_valence_band_eV": 0.0}, "structure": {"cell": {"a": 6.883, "c": 8.684}, "sites": [["K", "2c", "1/3", "2/3", 0], ["Na", "1a", 0, 0, 0], ["Ag", "3g", 0.5, 0, 0.5], ["C", "6k", 0.3642, 0, 0.2908], ["N", "6k", 0.2942, 0, 0.169]], "relaxed_in": "r²SCAN", "starting_structure": "a measured one from the Crystallography Open Database"}, "ground_state": {"method": "r²SCAN", "program": "dft", "energy_above_hull_meV_per_atom": 208, "magnetic_order": "none"}, "notes_on_the_results": {"notes": ["Two bands meet at the valence top, to within 5 meV."]}, "run_times": {"this_property": ["r²SCAN single point with band energies (18 atoms, 24 k-points, bands at 27 k-points): 14 s on 4 vCPUs (AMD EPYC).", "r²SCAN single point with band energies, 4 runs (18 atoms, 24 k-points): from 9 s (bands at 58 k-points) to 23 s (bands at 320 k-points) on 16 vCPUs (AMD EPYC), summing to 60 s.", "BoltzTraP2, band interpolation and Boltzmann transport (18 atoms, 3 bands, 145 irreducible k-points): 3 s on 4 vCPUs (AMD EPYC).", "Together these used 17 vCPU-minutes."]}}